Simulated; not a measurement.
{"formula": "Y2PdPtIn4", "space_group": "Amm2", "property": "electric field gradients and quadrupole couplings", "method": {"name": "r²SCAN", "program": "our DFT code", "known_error": "These runs use's own PAW data, which differ from the ground state's."}, "notes": ["The gradients are for atoms at rest. Vzz is the tensor's principal value of largest size. A coupling is the size of eQVzz/h, for the isotope's tabulated quadrupole moment Q (Stone, IAEA, INDC(NDS)-0833, 2021). A site's number counts its element's sites in the structure's order.", "Spin–orbit coupling is left out, which can move the gradients at and beside Pt and In. In our tests it moved some heavy elements' by next to nothing, and Bi's in Bi₂Se₃ by over half.", "We haven't compared a gradient at Pt with measurement, so the known error doesn't cover it."], "caution": "Some of these results are doubtful; see the notes after them.", "structure": {"cell": {"a": 7.452, "b": 4.471, "c": 10.561}, "sites": [["Y", "2a", 0, 0, 0], ["Y", "2b", 0.5, 0, 0.1482], ["Pd", "2a", 0, 0, 0.2834], ["Pt", "2b", 0.5, 0, 0.8632], ["In", "4c", 0.1998, 0, 0.7107], ["In", "4c", 0.2984, 0, 0.4356]], "relaxed_in": "r²SCAN", "starting_structure": "a calculated one from the Open Quantum Materials Database"}, "values": {"sites": {"Y1": {"Vzz_1e21_V_per_m2": 5.91, "asymmetry": 0.75}, "Y2": {"Vzz_1e21_V_per_m2": -6.49, "asymmetry": 0.97}, "Pd": {"Vzz_1e21_V_per_m2": 3.3, "asymmetry": 0.34, "isotope": "105Pd", "quadrupole_coupling_size_MHz": 52.7, "highest_NQR_line_MHz": 15.5}, "Pt": {"Vzz_1e21_V_per_m2": 11.3, "asymmetry": 0.15, "Vzz_axis": "along a"}, "In1": {"Vzz_1e21_V_per_m2": 7.51, "asymmetry": 0.07, "isotope": "115In", "quadrupole_coupling_size_MHz": 140, "highest_NQR_line_MHz": 23.4}, "In2": {"Vzz_1e21_V_per_m2": 8.32, "asymmetry": 0.01, "isotope": "115In", "quadrupole_coupling_size_MHz": 155, "highest_NQR_line_MHz": 25.9}}}, "ground_state": {"method": "r²SCAN", "program": "our DFT code", "energy_above_hull_meV_per_atom": 9, "magnetic_order": "none"}, "notes_on_the_results": {"notes": ["By Löwdin's projections in our DFT code, Pt's d orbitals hold 9.04 electrons, and dxy + dx²−y² − (dxz + dyz)/2 − dz² is +0.03, with z along the axis of Vzz. These counts move charge from anions to cations, so they compare only between sites with like neighbours, and to about 0.03 electron. A positive imbalance makes Vzz more positive, but uneven p orbitals, which aren't counted, often outweigh it.", "The gradient at Pd and Pt is what is left of large parts that cancel. In our repeats of gradients over 0.3 × 10²¹ V/m² that passed our other checks, our DFT code's and VASP's sizes differed by over a quarter at 3 of 36 sites of Pd.", "At Y1, Y2, Pd, In1 and In2, a coarser mesh of k-points may change the gradient by up to a quarter, or by 0.04 × 10²¹ V/m² where it is small.", "Where the asymmetry is near 1, Vzz's sign and axis say little."]}, "run_times": {"this_property": ["Our DFT code, r²SCAN single point with electric field gradients (8 atoms, 2,240 k-points): 3.4 min on 4 vCPUs (Intel Xeon).", "Our DFT code, r²SCAN single point with electric field gradients on a coarser k-mesh as a check (8 atoms, 1,080 k-points): 1.9 min on 4 vCPUs (Intel Xeon).", "Our DFT code, r²SCAN single point (8 atoms, 540 k-points): 47 s on 4 vCPUs (AMD EPYC).", "Together these used 24 vCPU-minutes."]}}